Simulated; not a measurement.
{"formula": "AgZnCoF6", "space_group": "Cc", "property": "relaxed structure and formation energy", "method": {"name": "r²SCAN+U (U = 2.3 eV on Co)", "program": "dft", "known_error": "On oxides and halides with a U in our tests, it missed measured formation enthalpies by 0.03 eV per atom and volumes by 1% on average. Its competing phases and elements may have used any of our builds. Put on one zero, their energies agreed within 0.13 meV per atom in nine of ten, but about one magnetic run in fifty ended in another state."}, "notes": ["A learned potential took the relaxation's first steps, and DFT finished it. No distortion of lower symmetry was looked for, except any that an order of spins or orbitals brings, so the crystal may be unstable against one.", "The hull is built from a list of measured and predicted phases of these elements, in the same method. Most of those were relaxed by a learned potential and then loosely by DFT, which in a few left the potential's cell as it was.", "The energies of the metals with a U, and of O₂, F₂ and Cl₂, each have a shift that is fitted to measured formation enthalpies.", "In our tests on fluorides of Cr and Co, the method favoured the metal's higher valence by about 0.2 eV per metal atom, which bears on the energy above the hull.", "A label such as F1 counts that element's sites, in the structure's order.", "The crystal's structure is within 0.1 Å of space group P-31c.", "The formation energy is relative to fcc Ag, hcp Zn, Co's fitted energy and F₂'s fitted energy.", "Our list of phases has no other structure of this formula, so none was compared.", "Its gap is called direct or indirect in the zone of the magnetic cell, which is twice as large as the crystal's primitive cell and folds its bands.", "In our tests on five chlorides and bromides, the gap in r²SCAN with a U was up to 1.5 eV too narrow. We have tested no fluoride, whose gap may be several eV too narrow.", "r²SCAN+U can choose the wrong magnetic order, or give one to a crystal that really has none.", "With a U, an order of the d orbitals can distort a crystal far more than it really does."], "caution": "Some of these results are doubtful; see the notes after them.", "structure": {"cell": {"a": 5.291, "b": 9.178, "c": 9.91, "beta": 90.33}, "sites": [["Ag", "4a", 0, 0.0013, 0], ["Zn", "4a", 0.0037, 0.3358, 0.7499], ["Co", "4a", 0.001, 0.332, 0.25], ["F", "4a", 0.1289, 0.4933, 0.1416], ["F", "4a", 0.1734, 0.1866, 0.1451], ["F", "4a", 0.1965, 0.182, 0.6439], ["F", "4a", 0.3068, 0.3172, 0.3548], ["F", "4a", 0.3245, 0.3132, 0.8586], ["F", "4a", 0.3697, 0.0097, 0.8554]], "relaxed_in": "r²SCAN+U (U = 2.3 eV on Co)", "before_relaxation": {"source": "a calculated one from the Alexandria database", "space_group": "P-31c", "cell": {"a": 5.255, "c": 10.36}, "sites": [["Ag", "2b", 0, 0, 0], ["Zn", "2c", "1/3", "2/3", 0.25], ["Co", "2d", "2/3", "1/3", 0.25], ["F", "12i", 0.0277, 0.3805, 0.6485]]}}, "values": {"formation_energy_eV_per_atom": -2.075, "energy_above_hull_meV_per_atom": 34, "band_gap_eV": 0.54, "gap_is_direct": true, "least_direct_gap_eV": 0.54, "density_g_per_cm3": 4.78, "volume_Å3_per_atom": 13.37, "magnetic_order": "antiferromagnetic", "kind_of_order_is_decided_in_this_method": true, "net_moment_μB_per_formula_unit": 0.0, "dimensions_of_bonding": 3, "is_polar": false, "nearest_neighbours_Å": {"Co–F": 1.92, "Zn–F": 2.01, "Ag–F": 2.41}, "neighbours": {"Ag": "6 F (2 at 2.41, 2 at 2.42 and 2 at 2.43 Å) [AgF₆ octahedron]", "Zn": "6 F (1 at 2.01, 1 at 2.02 and 4 at 2.04 Å) [ZnF₆ octahedron, angles 76 to 96°]", "Co": "6 F (4 at 1.92 and 2 at 1.95 Å) [CoF₆ octahedron, angles 81 to 94°]", "F1, F2, F3, F4, F5 and F6": "1 Co at 1.92 to 1.95 Å, 1 Zn at 2.01 to 2.04 Å (Co–F–Zn 100 to 102°) and 1 Ag at 2.41 to 2.43 Å"}, "shortest_distances_of_other_pairs_Å": {"Zn–Co": 3.05, "Ag–Zn": 3.91, "Ag–Co": 3.92}, "lowest_mixture_of_other_formulas": [{"formula": "AgCoF4", "space_group": "P2_1/c", "share_of_atoms": 0.667, "formation_energy_eV_per_atom": -1.86, "structure_is_by_analogy": true}, {"formula": "ZnF2", "space_group": "P4_2/mnm", "share_of_atoms": 0.333, "formation_energy_eV_per_atom": -2.605, "structure_is_from": "the Materials Project"}], "energy_above_that_mixture_meV_per_atom": 34}, "notes_on_the_results": {"notes": ["The crystal's relaxation began in space group P-31c with 18 atoms in the primitive cell, and didn't keep that symmetry.", "Through its 6 F, Ag shares corners with 6 Zn and 6 Co. Through its 6 F, Zn shares edges with 3 Co, and corners with 6 Ag. Through its 6 F, Co shares edges with 3 Zn, and corners with 6 Ag.", "Occupations of the d shells' natural orbitals, out of 1 for each spin, with U = 2.3 eV on Co: Co, majority 1.00 × 3, 0.99 × 2 and minority 1.00, 0.27 × 2, 0.12 × 2.", "The electrons with a U may settle in several states, and this is the lowest that a search found in this cell. The orbitals with a U have less symmetry than the starting structure, and the atoms were free to follow."]}, "run_times": {"relaxation_and_ground_state": ["The learned potential PET-OMat, first guess at the structure, which DFT may not use (18 atoms): 17 s on 4 vCPUs (Intel Xeon).", "r²SCAN+U single point, 9 runs: from 9 s (18 atoms, 32 k-points, light settings) to 98 s (18 atoms, 40 k-points, spin-polarised) on 4 vCPUs (Intel Xeon), summing to 7.3 min.", "r²SCAN+U single point, 17 runs (spin-polarised, light settings): from 15 s (18 atoms, 75 k-points) to 2.1 min (36 atoms, 54 k-points) on 16 vCPUs (Intel Xeon), summing to 14 min.", "r²SCAN+U search for the lowest filling of the orbitals, 3 runs (spin-polarised, light settings): from 1.8 min (36 atoms, 6 k-points) to 15 min (18 atoms, 12 k-points) on 4 vCPUs (Intel Xeon), summing to 25 min.", "r²SCAN+U relaxation, 11 runs: from 29 s (18 atoms, 48 k-points, spin-polarised, 4 steps) to 3.8 min (36 atoms, 80 k-points, spin-polarised, 2 steps) on 16 vCPUs, summing to 19 min.", "r²SCAN+U single point with band energies, 3 runs (36 atoms, 90 k-points, spin-polarised): from 49 s (bands at 17 k-points) to 3.0 min (bands at 94 k-points) on 16 vCPUs, summing to 5.0 min.", "Together these used 12 vCPU-hours."]}}